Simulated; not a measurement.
{"formula": "HfGa3", "space_group": "Pm-3m", "property": "plasma frequency and Fermi velocity", "method": {"name": "r²SCAN", "program": "The DFT code and BoltzTraP2 26.3.1", "known_error": "In our tests on 28 metals, its plasma frequencies missed the measured ones by 13% in the median and were mostly too high, most of all in the magnets Fe and FeSn, at 1.7 and 2.6 times the measured."}, "notes": ["BoltzTraP2 interpolated the bands from 280 irreducible k-points. The sums over the Fermi surface are at 300 K, without spin–orbit coupling. The plasma frequency is Drude's, unscreened. All electrons are taken to have one mean free path λ, which isn't calculated. Correlations that make electrons heavier are left out."], "values": {"plasma_frequency_eV": 8.09, "rms_fermi_velocity_1e5_m_per_s": 10.9, "resistivity_times_mean_free_path_1e-16_ohm_m2": 8.77}, "structure": {"cell": {"a": 4.065}, "sites": [["Hf", "1a", 0, 0, 0], ["Ga", "3c", 0, 0.5, 0.5]], "relaxed_in": "r²SCAN", "starting_structure": "a calculated one from the Alexandria database"}, "ground_state": {"method": "r²SCAN", "program": "dft", "energy_above_hull_meV_per_atom": 43, "magnetic_order": "none"}, "notes_on_the_results": {"notes": ["On their own k-mesh, these sums have 0.35 states per eV and atom at the Fermi level.", "The remaining notes are on the crystal's structure and ground state.", "The crystal lies 43 meV per atom above another structure of this formula, a measured one (COD 1522705) in space group I4/mmm."]}, "run_times": {"this_property": ["r²SCAN single point with band energies, 5 runs (4 atoms, 686 k-points): from 8 s (bands at 55 k-points) to 18 s (bands at 320 k-points) on 4 vCPUs (Intel Xeon), summing to 62 s.", "BoltzTraP2, band interpolation and Boltzmann transport, 3 runs (4 atoms, 3 bands): from 7 s (140 irreducible k-points) to 10 s (280 irreducible k-points) on 4 vCPUs (AMD EPYC), summing to 26 s.", "Together these used 5.9 vCPU-minutes."]}}